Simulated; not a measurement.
{"formula": "Tl2PoBr6", "space_group": "P2_1/c", "property": "Bader charges", "method": {"name": "r²SCAN+rVV10, with Bader's analysis of the density", "program": "our DFT code", "known_error": "In our tests on over 100 crystals, our DFT code's and VASP's mean charges of an element differed by 0.01 e in the median, and by about 0.3 e at most, in perchlorates, where our DFT code's match a calculation with all the electrons."}, "notes": ["A Bader charge is not an oxidation state: in a salt it's usually smaller, and in an alloy it also counts how the atoms share the space.", "Our own script averages the atoms' charges, and gives any maximum of the density on a bond between two like atoms of a non-metal or metalloid to those atoms.", "The values leave out spin–orbit coupling.", "The remaining notes are on the crystal's structure and ground state.", "Nearly all the compounds of Po from which the hull is built are copies of like elements' compounds, so a missing competing phase is likelier than usual.", "Without spin–orbit coupling, the gap in r²SCAN+rVV10 of a compound of Pb, Bi or Po can be far wider than the real one, as it is in PbTe and Bi₂Te₃.", "With spin–orbit coupling a gap in r²SCAN+rVV10 is usually too narrow, so it needn't be nearer the real one than the gap without."], "values": {"mean_charges_e": {"Tl": 0.72, "Po": 1.64, "Br": -0.51}, "mean_basin_volumes_Å3": {"Tl": 31.9, "Po": 20.5, "Br": 36.3}}, "structure": {"cell": {"a": 7.338, "b": 7.716, "c": 12.879, "beta": 123.98}, "sites": [["Tl", "4e", 0.2768, 0.0743, 0.7519], ["Po", "2a", 0, 0, 0], ["Br", "4e", 0.1813, 0.0035, 0.255], ["Br", "4e", 0.2325, 0.6991, 0.0319], ["Br", "4e", 0.3448, 0.202, 0.0376]], "relaxed_in": "r²SCAN+rVV10", "starting_structure": "a guess, made by putting other elements into another crystal's structure, with its cell estimated from like compounds, by learned potentials and a fit to DFT's volumes"}, "ground_state": {"method": "r²SCAN+rVV10", "program": "our DFT code", "energy_above_hull_meV_per_atom": 0, "magnetic_order": "none"}, "run_times": {"this_property": ["Our DFT code, r²SCAN+rVV10 single point with Bader charges (18 atoms, 72 k-points): 26 s on 16 vCPUs (Intel Xeon)."]}}